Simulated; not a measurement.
{"formula": "SrGeSe2", "space_group": "Pmc2_1", "property": "phonon spectrum", "method": {"name": "harmonic phonons by finite displacements in r²SCAN+rVV10", "program": "The DFT code for the forces and phonopy 4.13 for the dynamical matrices, with our own scripts for the force constants, their interpolation and the sums", "known_error": "In our tests of r²SCAN on insulators without moments, the highest optical frequency at Γ, without any longitudinal shift, was typically 1.3% from the measured one (91 crystals) and the entropy at 298 K 1.2% (62), with nine in ten within about 6 and 4%, but one soft polar mode was 30% too low. Those tests had phonopy's usual interpolation, and not this one, which hasn't been tested against measurement. It's least sure for the softest sound waves, which it can make too stiff or too soft, and so for the displacements, above all in layers, chains or molecules."}, "notes": ["The force constants are from frozen waves at 8 distinct wavevectors, on a superlattice that is at least 8 Å across.", "The LO–TO splitting is from Born charges and ε∞ found by perturbation theory with r²SCAN.", "The optical frequencies at Γ are without the shift of the longitudinal modes.", "On a superlattice under 10 Å across the displacements may be off by 5% or more, since it has few of the long waves on which they rest.", "The sums over the modes are given whether or not the crystal survives to each temperature, and leave out anharmonicity and thermal expansion.", "An instability between the calculated wavevectors could be missed, as could a weak one to a uniform strain.", "The Debye temperature is that of a Debye spectrum with the same mean frequency, and can lie far from the usual one, which rests on the sound waves.", "Wavevectors q are in the reciprocal axes of the conventional cell."], "caution": "The crystal's structure or ground state is in some doubt; see the notes after the results.", "structure": {"cell": {"a": 4.204, "b": 4.282, "c": 11.469}, "sites": [["Sr", "2a", 0, 0.2165, 0], ["Ge", "2b", 0.5, 0.3665, 0.2294], ["Se", "2a", 0, 0.2639, 0.718], ["Se", "2b", 0.5, 0.2851, 0.4377]], "relaxed_in": "r²SCAN+rVV10", "starting_structure": "a calculated one from the Open Quantum Materials Database"}, "values": {"has_imaginary_modes": false, "highest_frequency_cm-1": 265, "optical_frequencies_at_gamma_cm-1": [49, 49, 61, 65, 74, 78, 92, 101, 105, 108, 120, 134, 138, 163, 164, 164, 166, 174, 176, 249, 263], "highest_longitudinal_frequency_at_gamma_cm-1": 265, "frequencies_at_zone_boundary_cm-1": {"q = (0, 0, 1/2)": [29, 29, 32, 32, 57, 57, 71, 71, 74, 74, 103, 103, 121, 121, 146, 146, 164, 164, 165, 165, 177, 177, 263, 263], "q = (0, 1/2, 0)": [60, 62, 69, 72, 74, 88, 91, 104, 112, 112, 117, 117, 131, 132, 143, 144, 151, 153, 162, 167, 190, 194, 243, 250], "q = (0, 1/2, 1/2)": [66, 66, 68, 68, 75, 75, 101, 101, 112, 112, 117, 117, 132, 132, 143, 143, 153, 153, 163, 163, 193, 193, 246, 246], "q = (1/2, 0, 1/2)": [67, 67, 75, 75, 94, 94, 95, 95, 112, 112, 127, 127, 136, 136, 144, 144, 157, 157, 162, 162, 183, 183, 248, 248], "q = (1/2, 0, 0)": [68, 72, 75, 76, 89, 94, 95, 95, 109, 112, 127, 129, 136, 136, 140, 145, 155, 155, 159, 172, 181, 185, 241, 252], "q = (1/2, 1/2, 0)": [71, 71, 72, 73, 82, 82, 82, 87, 95, 102, 103, 106, 124, 132, 132, 135, 140, 149, 173, 173, 178, 179, 245, 250], "q = (1/2, 1/2, 1/2)": [75, 75, 75, 75, 78, 78, 82, 82, 99, 99, 104, 104, 130, 130, 133, 133, 143, 143, 175, 175, 176, 176, 248, 248]}, "dispersion_cm-1": {"(ζ, 0, 0)": {"ζ = 0": [0, 0, 0, 49, 49, 61, 65, 77, 78, 92, 101, 108, 120, 134, 138, 152, 163, 164, 166, 174, 176, 197, 249, 263], "ζ = 1/8*": [23, 24, 37, 56, 60, 67, 67, 73, 84, 92, 103, 107, 126, 135, 147, 153, 160, 164, 170, 171, 173, 196, 248, 261], "ζ = 1/4*": [36, 47, 58, 65, 77, 81, 83, 87, 93, 102, 112, 113, 125, 136, 151, 152, 158, 158, 167, 168, 178, 193, 245, 256], "ζ = 3/8*": [54, 64, 70, 80, 83, 90, 92, 99, 103, 106, 122, 123, 138, 139, 143, 145, 150, 154, 166, 168, 184, 187, 242, 253], "ζ = 1/2": [68, 72, 75, 76, 89, 94, 95, 95, 109, 112, 127, 129, 136, 136, 140, 145, 155, 155, 159, 172, 181, 185, 241, 252]}, "(0, ζ, 0)": {"ζ = 0": [0, 0, 0, 49, 49, 61, 65, 74, 79, 93, 101, 105, 108, 120, 134, 138, 164, 164, 165, 166, 174, 201, 249, 265], "ζ = 1/8*": [21, 24, 36, 55, 56, 66, 67, 77, 82, 96, 108, 109, 112, 118, 133, 135, 161, 162, 166, 169, 177, 200, 248, 262], "ζ = 1/4*": [41, 45, 60, 62, 64, 76, 81, 87, 92, 106, 108, 115, 123, 125, 131, 136, 154, 155, 170, 170, 183, 198, 246, 256], "ζ = 3/8*": [56, 58, 67, 67, 71, 86, 93, 100, 102, 105, 111, 120, 132, 137, 137, 142, 147, 149, 165, 171, 188, 195, 244, 251], "ζ = 1/2": [60, 62, 69, 72, 74, 88, 91, 104, 112, 112, 117, 117, 131, 132, 143, 144, 151, 153, 162, 167, 190, 194, 243, 250]}, "(0, 0, ζ)": {"ζ = 0": [0, 0, 0, 49, 49, 61, 65, 74, 78, 92, 101, 105, 119, 120, 138, 152, 163, 164, 164, 167, 176, 180, 263, 264], "ζ = 1/8*": [8, 9, 15, 47, 48, 63, 65, 74, 78, 89, 101, 105, 119, 120, 138, 151, 163, 164, 164, 167, 176, 180, 263, 264], "ζ = 1/4*": [15, 17, 29, 42, 44, 67, 67, 73, 76, 82, 102, 105, 120, 121, 141, 150, 164, 164, 164, 166, 176, 179, 263, 264], "ζ = 3/8*": [22, 25, 35, 39, 44, 69, 69, 70, 72, 77, 103, 104, 120, 121, 143, 149, 164, 164, 165, 166, 177, 178, 263, 264], "ζ = 1/2": [29, 29, 32, 32, 57, 57, 71, 71, 74, 74, 103, 103, 121, 121, 146, 146, 164, 164, 165, 165, 177, 177, 263, 263]}}, "density_of_states": {"bin_width_cm-1": 20, "percent_of_modes": [0, 1, 5, 15, 14, 12, 13, 13, 14, 4, 0, 0, 8, 0]}, "mean_frequency_cm-1": 128, "mean_frequency_by_element_cm-1": {"Sr": 115, "Ge": 137, "Se": 129}, "debye_temperature_of_the_mean_frequency_K": 245, "widest_gap_cm-1": 40, "branch_groups": [{"branches": 22, "range_cm-1": [0, 201], "kinetic_energy_percent": {"Se": 51, "Sr": 27, "Ge": 22}}, {"branches": 2, "range_cm-1": [241, 265], "kinetic_energy_percent": {"Ge": 55, "Se": 44}}], "zero_point_energy_meV_per_atom": 23.7, "vibrational_free_energy_meV_per_atom": {"50 K": 23, "100 K": 17, "200 K": -7, "298 K": -43, "600 K": -198, "1000 K": -462}, "vibrational_entropy_J_per_K_mol_atoms": {"50 K": 5.5, "100 K": 15.7, "200 K": 30.4, "298 K": 39.9, "600 K": 57.0, "1000 K": 69.6}, "isochoric_heat_capacity_J_per_K_mol_atoms": {"50 K": 10.4, "100 K": 18.7, "200 K": 23.0, "298 K": 24.0, "600 K": 24.7, "1000 K": 24.9}, "isochoric_specific_heat_at_298_K_J_per_g_K": 0.302, "mean_on_site_force_constant_N_per_m": {"Sr": 77, "Ge": 100, "Se": 89}, "rms_displacement_along_one_axis_at_298_K_Å": {"Sr": 0.101, "Ge": 0.111, "Se": 0.102}, "rms_displacement_along_one_axis_at_0_K_Å": {"Sr": 0.044, "Ge": 0.047, "Se": 0.045}, "rms_displacement_by_axis_at_298_K_Å": {"Sr": {"a": 0.093, "b": 0.094, "c": 0.116}, "Ge": {"a": 0.115, "b": 0.119, "c": 0.099}, "Se": {"a": 0.1, "b": 0.105, "c": 0.101}}}, "ground_state": {"method": "r²SCAN+rVV10", "program": "dft", "energy_above_hull_meV_per_atom": 42, "magnetic_order": "none"}, "notes_on_the_results": {"notes": ["For the interpolation, each force constant, apart from the dipoles' part, which is summed by Ewald's method, is shared among its pair's periodic images, with weights that fall as the seventh power of their distance, and the shares are then adjusted to meet Born and Huang's conditions of rotational invariance and zero stress. That leaves the modes at the superlattice's own wavevectors as they were calculated.", "The zone's boundary is listed only where a wave doubles the cell. The softest mode there has 50% of its kinetic energy on Se, 28% on Sr and 23% on Ge, and moves the atoms mostly along b.", "The dispersion's lines are in the reciprocal axes of the conventional cell, and run from Γ up to the wave that doubles the primitive cell. A point with * is interpolated, which is least sure for the lowest branches, and can make a real mode imaginary, or an imaginary one real. At ζ = 0 the longitudinal modes have their shift for that direction. On a superlattice under 10 Å across, a low mode with * can be off by half or more, as one was in our test of HfVGe.", "The remaining notes are on the crystal's structure and ground state.", "At its size, the gap in r²SCAN+rVV10 is typically 20 to 40% too narrow, by our tests, and can be under half the real one."]}, "run_times": {"this_property": ["r²SCAN+rVV10 single point (8 atoms, 128 k-points): 17 s on 4 vCPUs (AMD EPYC).", "r²SCAN+rVV10 single point, 64 runs: from 7 s (8 atoms, 128 k-points) to 22 s (16 atoms, 64 k-points) on 16 vCPUs (AMD EPYC), summing to 14 min.", "r²SCAN DFPT permittivity and Born charges with their ground state (8 atoms, 100 k-points, 864-point k-mesh for the density and further k-points of its own for the field's response): 2.6 min on 4 vCPUs (Intel Xeon 6975P-C).", "phonopy, phonon spectrum and thermal properties from given force constants (8 atoms): 1 s on 4 vCPUs (Intel Xeon).", "phonopy, phonon spectrum and thermal properties from given force constants (8 atoms): 7 s on 1 vCPU (Intel Xeon).", "phonopy, phonon density of states from given force constants (8 atoms): 2 s on 1 vCPU (Intel Xeon).", "phonopy, phonon dispersion from given force constants (8 atoms): 1 s on 1 vCPU (Intel Xeon).", "Together these used 4.0 vCPU-hours."]}}